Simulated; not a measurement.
{"formula": "Al2CrS4", "space_group": "P-1", "property": "lattice thermal conductivity", "of": {"temperature_K": 300}, "method": {"name": "the phonons' Boltzmann equation with three-phonon, four-phonon and isotope scattering but none by spins, and wave-like tunnelling between branches, on forces from r²SCAN", "program": "The DFT code, phono3py 4.13 and FourPhonon 1.3, with our own scripts for the force constants", "known_error": "In our test of r²SCAN near 300 K on 7 crystals with such strongly damped phonons, it was typically a factor of 1.4 from the measured value, and mostly too low. None of those was a metal or a magnet, or held hydrogen."}, "notes": ["The crystal is taken as perfectly ordered, and any mixing of its elements on one kind of site, as in a solid solution, would usually lower the conductivity, and greatly if their masses differ widely.", "The conductivity is a mean over directions, for the perfect lattice as it is at 0 K, whether or not that survives to this temperature.", "The force constants were fitted to the forces in 100 randomly displaced supercells, with Born charges found by perturbation theory with PBEsol+U, on the crystal as relaxed in that, with a U of 2.8 eV on Cr.", "The forces are those of the antiferromagnetic state that was calculated, at 0 K. Heat that the spins carry is left out, and so is their scattering of phonons. That scattering would lower the lattice's part, above all where the spins are disordered. In our test at 300 K, MnF₂, MnO and MnTe, and NiO and Fe₂O₃ with a U, came out at 0.7 to 1.4 times their measured conductivities, but Cr₂O₃ at 3.4 times.", "The strongest bonds set the cubic forces' share, which says little of a loosely held atom.", "The carriers' medians are weighted by the heat that each mode carries, and that of the free path needn't be the product of the other two. These medians follow whichever modes still carry the heat, so more scattering can raise them.", "Branches are counted from the lowest at each wavevector.", "The phonons' mesh has 1,683 wavevectors, and a listed mode's share of the heat is that of all its equivalent wavevectors together. The modes nearest Γ also stand for the longer waves that the mesh misses, so their shares, and those of the lowest frequencies, depend on the mesh. The four-phonon rates are sampled at random, so the lifetime and share of a mode that is scattered mostly that way can be far off.", "Tunnelling between branches is in the conductivity, and is left out of the shares of the heat and of the medians.", "An element's sites are numbered in the order in which the structure lists them.", "The heat capacity and the diffusivity too are the vibrations' alone.", "Wavevectors q are in the reciprocal axes of the conventional cell.", "The remaining notes are on the crystal's structure and ground state.", "r²SCAN can choose the wrong magnetic order, or give one to a crystal that really has none."], "caution": "Some of these results are doubtful; see the notes after them.", "structure": {"cell": {"a": 3.529, "b": 5.975, "c": 6.686, "alpha": 64.12, "beta": 78.97, "gamma": 88.15}, "sites": [["Al", "2i", 0.2506, 0.2504, 0.4719], ["Cr", "1a", 0, 0, 0], ["S", "2i", 0.1648, 0.8117, 0.7391], ["S", "2i", 0.3313, 0.6956, 0.2869]], "relaxed_in": "r²SCAN", "starting_structure": "a calculated one from the Alexandria database"}, "values": {"conductivity_W_per_m_K": 3.0, "conductivity_by_axis_W_per_m_K": {"a": 3.4, "b": 3.3, "c": 2.8}, "principal_conductivities_W_per_m_K": [2.0, 3.3, 3.5], "isotopically_pure_conductivity_W_per_m_K": 3.0, "conductivity_in_100_nm_grains_W_per_m_K": 2.5, "conductivity_by_axis_within_one_100_nm_grain_W_per_m_K": {"a": 3.0, "b": 2.7, "c": 2.3}, "frequency_below_which_heat_is_carried_in_100_nm_grains_cm-1": {"50%": 132, "90%": 297}, "percent_of_heat_by_the_lowest_three_branches_in_100_nm_grains": 43, "lattice_thermal_diffusivity_mm2_per_s": 1.4, "isochoric_heat_capacity_MJ_per_m3_K": 2.04, "heat_carriers": {"median_free_path_nm": 4.7, "median_speed_km_per_s": 3.0, "median_lifetime_ps": 1.7, "percent_of_heat_capacity_that_carries_half_the_heat": 3.6}, "frequency_below_which_heat_is_carried_cm-1": {"50%": 112, "90%": 279}, "percent_of_heat_by_frequency_cm-1": {"0 to 50": 26, "50 to 100": 18, "100 to 150": 19, "150 to 200": 13, "200 to 250": 9, "250 to 300": 6, "300 to 350": 3, "over 350": 5}, "percent_of_heat_by_branch": {"1": 5, "2": 28, "3": 19, "4": 14, "5": 5, "6": 4, "7 to 21": 27}, "modes_that_carry_the_most_heat": [{"branch": 3, "at": "q = (0, 1/11, 0)", "equivalent_wavevectors": 2, "frequency_cm-1": 38, "speed_km_per_s": 6.9, "lifetime_ps": 17, "percent_of_heat": 2.1}, {"branch": 2, "at": "q = (0, 1/11, 0)", "equivalent_wavevectors": 2, "frequency_cm-1": 23, "speed_km_per_s": 3.9, "lifetime_ps": 46, "percent_of_heat": 1.9}, {"branch": 2, "at": "q = (0, 1/11, 1/9)", "equivalent_wavevectors": 2, "frequency_cm-1": 26, "speed_km_per_s": 4.1, "lifetime_ps": 39, "percent_of_heat": 1.8}, {"branch": 3, "at": "q = (0, 0, 1/9)", "equivalent_wavevectors": 2, "frequency_cm-1": 39, "speed_km_per_s": 6.5, "lifetime_ps": 16, "percent_of_heat": 1.8}, {"branch": 2, "at": "q = (1/17, 0, 1/9)", "equivalent_wavevectors": 2, "frequency_cm-1": 32, "speed_km_per_s": 4.2, "lifetime_ps": 30, "percent_of_heat": 1.4}, {"branch": 2, "at": "q = (1/17, 0, 0)", "equivalent_wavevectors": 2, "frequency_cm-1": 23, "speed_km_per_s": 4.1, "lifetime_ps": 30, "percent_of_heat": 1.4}, {"branch": 3, "at": "q = (1/17, 0, 0)", "equivalent_wavevectors": 2, "frequency_cm-1": 37, "speed_km_per_s": 6.3, "lifetime_ps": 12, "percent_of_heat": 1.3}, {"branch": 2, "at": "q = (0, 0, 1/9)", "equivalent_wavevectors": 2, "frequency_cm-1": 23, "speed_km_per_s": 3.7, "lifetime_ps": 33, "percent_of_heat": 1.3}], "heat_capacity_weighted_anharmonic_linewidth_percent_of_frequency": 5.5, "that_linewidth_without_four_phonon_scattering_percent": 2.6, "cubic_forces_at_classical_thermal_displacements_percent_of_harmonic": 17, "four_phonon_percent_of_heat_carrying_phonons_scattering": 20, "tunnelling_percent_of_conductivity": 12}, "ground_state": {"method": "r²SCAN", "program": "dft", "energy_above_hull_meV_per_atom": 45, "magnetic_order": "antiferromagnetic"}, "notes_on_the_results": {"notes": ["The direction of the lowest principal value lies 21° from the normal to a and b.", "The conductivity would be 40% higher without four-phonon scattering, and unchanged in the relaxation-time approximation. The rise without four-phonon scattering is more than those collisions' share suggests, partly since it rests on modes with little other scattering, which are sampled coarsely.", "Our own correction for the longest sound waves, which phono3py's mesh samples poorly, gives 8% of the conductivity.", "The grains' walls are taken to scatter every phonon. The conductivity in grains includes 0.35 W/(m K) of tunnelling, which was calculated again with the walls' scattering added to the modes' widths. The values by axis within one grain include tunnelling.", "Tunnelling isn't calculated again for the mean values without four-phonon scattering and with one isotope of each element, but is held at 0.35 W/(m K).", "By the fitted force constants, the lowest optical mode at Γ is 56 cm⁻¹, with 73% of its kinetic energy on Cr and 20% on S (17% on S2); and the lowest mode of the waves that double the cell, at q = (0, 1/2, 0), is 46 cm⁻¹, with 82% of its kinetic energy on Cr and 10% on S. A mode can be low because its atoms are heavy, so these shares needn't show which atom is held most loosely.", "At 300 K its phonons are strongly damped. Heat then also shifts their frequencies, which is left out, and can change the value by a third or more.", "A separate calculation of its harmonic spectrum, by frozen waves, found no imaginary mode at its own wavevectors.", "The remaining notes are on the crystal's structure and ground state.", "The crystal's relaxation began in space group C2/m with 7 atoms in the primitive cell, and didn't keep that symmetry.", "Another structure of this formula, one from the Materials Project in space group Imma, lies 11 meV per atom below the crystal.", "Against the structure on which the magnetic orders were first compared, the lowest one's relaxation strains the crystal by up to 6.0% and shifts atoms by up to 0.12 Å.", "Without a U, the gap in r²SCAN of a compound with moments on an open d shell can be several times too narrow."]}, "run_times": {"this_property": ["Drawing of randomly displaced supercells: 1 s on 4 vCPUs (AMD EPYC).", "r²SCAN single point, 104 runs (spin-polarised): from 7 s (42 atoms, 6 k-points) to 1.9 min (70 atoms, 16 k-points) on 16 vCPUs, summing to 50 min.", "PBEsol+U single point, 4 runs (14 atoms, spin-polarised): from 7 s (24 k-points, light settings) to 21 s (48 k-points) on 4 vCPUs (Intel Xeon), summing to 49 s.", "PBEsol+U single point, 2 runs (14 atoms, spin-polarised): 13 s (192 k-points) and 16 s (180 k-points) on 16 vCPUs (Intel Xeon).", "PBEsol+U search for the lowest filling of the orbitals, 2 runs (14 atoms, 12 k-points, spin-polarised, light settings): 7 to 8 s each on 4 vCPUs (Intel Xeon).", "PBEsol+U relaxation (14 atoms, 80 k-points, spin-polarised, 6 steps): 17 s on 16 vCPUs (Intel Xeon).", "PBEsol+U single point with band energies, 3 runs (14 atoms, 180 k-points, spin-polarised): from 14 s (bands at 30 k-points) to 35 s (bands at 303 k-points) on 16 vCPUs (Intel Xeon), summing to 67 s.", "PBEsol+U DFPT permittivity and Born charges with their ground state (14 atoms, 120 k-points, further k-points of its own for the field's response, spin-polarised): 80 s on 16 vCPUs (Intel Xeon).", "phono3py and FourPhonon, phonon Boltzmann transport with three-phonon scattering and randomly sampled four-phonon processes, after a fit of force constants to given forces (7 atoms, 1,683 three-phonon q-points): 7.4 min on 16 vCPUs (AMD EPYC).", "Together these used 16 vCPU-hours."]}}